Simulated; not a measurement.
{"formula": "SrMg3Sn2", "space_group": "C2/m", "property": "electric field gradients and quadrupole couplings", "method": {"name": "r²SCAN", "program": "dft", "known_error": "In our tests on 74 crystals, 83 quadrupole couplings of various elements lay typically 10% from the measured ones, and within 25% four times in five, though small ones can be far off."}, "notes": ["The gradients are for atoms at rest. Vzz is the tensor's principal value of largest size. A coupling is the size of eQVzz/h, for the isotope's tabulated quadrupole moment Q (Stone, IAEA, INDC(NDS)-0833, 2021). A site's number counts its element's sites in the structure's order.", "Spin–orbit coupling is left out, which can move the gradients at and beside Sn. In our tests it moved some heavy elements' by next to nothing, and Bi's in Bi₂Se₃ by over half."], "caution": "Some of these results are doubtful; see the notes after them.", "structure": {"cell": {"a": 18.898, "b": 4.605, "c": 11.585, "beta": 104.32}, "sites": [["Sr", "2a", 0, 0, 0], ["Sr", "4i", 0.1556, 0, 0.7052], ["Mg", "2d", 0, 0.5, 0.5], ["Mg", "4i", 0.0419, 0, 0.3497], ["Mg", "4i", 0.2116, 0, 0.3882], ["Mg", "4i", 0.324, 0, 0.0268], ["Mg", "4i", 0.3775, 0, 0.7891], ["Sn", "4i", 0.1974, 0, 0.134], ["Sn", "4i", 0.3562, 0, 0.5297], ["Sn", "4i", 0.4655, 0, 0.2098]], "relaxed_in": "r²SCAN", "starting_structure": "a calculated one from the Alexandria database"}, "values": {"sites": {"Sr1": {"Vzz_1e21_V_per_m2": 1.32, "asymmetry": 0.58, "isotope": "87Sr", "quadrupole_coupling_size_MHz": 9.72, "highest_NQR_line_MHz": 1.57}, "Sr2": {"Vzz_1e21_V_per_m2": 1.79, "asymmetry": 0.67, "isotope": "87Sr", "quadrupole_coupling_size_MHz": 13.2, "highest_NQR_line_MHz": 2.12}, "Mg1": {"Vzz_1e21_V_per_m2": -1.33, "asymmetry": 0.4, "Vzz_axis": "towards a neighbouring Sn", "isotope": "25Mg", "quadrupole_coupling_size_MHz": 6.42, "highest_NQR_line_MHz": 1.87}, "Mg2": {"Vzz_1e21_V_per_m2": 1.2, "asymmetry": 0.3, "Vzz_axis": "at 86° to its shortest bond (to Sn)", "isotope": "25Mg", "quadrupole_coupling_size_MHz": 5.79, "highest_NQR_line_MHz": 1.71}, "Mg3": {"Vzz_1e21_V_per_m2": -0.46, "asymmetry": 0.96, "Vzz_axis": "towards a neighbouring Mg", "isotope": "25Mg", "quadrupole_coupling_size_MHz": 2.22, "highest_NQR_line_MHz": 0.592}, "Mg4": {"Vzz_1e21_V_per_m2": 0.25, "asymmetry": 0.86, "Vzz_axis": "along b", "isotope": "25Mg", "quadrupole_coupling_size_MHz": 1.23, "highest_NQR_line_MHz": 0.332}, "Mg5": {"Vzz_1e21_V_per_m2": -0.38, "asymmetry": 0.1, "Vzz_axis": "at 54° to its shortest bond (to Sn)", "isotope": "25Mg", "quadrupole_coupling_size_MHz": 1.83, "highest_NQR_line_MHz": 0.548}, "Sn1": {"Vzz_1e21_V_per_m2": -2.22, "asymmetry": 0.07}, "Sn2": {"Vzz_1e21_V_per_m2": -3.67, "asymmetry": 0.24}, "Sn3": {"Vzz_1e21_V_per_m2": -3.96, "asymmetry": 0.65}}}, "ground_state": {"method": "r²SCAN", "program": "dft", "energy_above_hull_meV_per_atom": 35, "magnetic_order": "none"}, "notes_on_the_results": {"notes": ["At Sr1, Sr2, Sn1, Sn2 and Sn3, a coarser mesh of k-points may change the gradient by up to a quarter, or by 0.04 × 10²¹ V/m² where it is small.", "Where the asymmetry is near 1, Vzz's sign and axis say little."]}, "run_times": {"this_property": ["r²SCAN single point with electric field gradients, 2 runs (18 atoms): 19 s (225 k-points) and 49 s (432 k-points) on 16 vCPUs."]}}